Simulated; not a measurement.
{"formula": "Y4InGa3", "space_group": "Pmm2", "property": "Bader charges", "method": {"name": "r²SCAN, with Bader's analysis of the density", "program": "our DFT code", "known_error": "In our tests on over 100 crystals, our DFT code's and VASP's mean charges of an element differed by 0.01 e in the median, and by about 0.3 e at most, in perchlorates, where our DFT code's match a calculation with all the electrons."}, "notes": ["A Bader charge is not an oxidation state: in a salt it's usually smaller, and in an alloy it also counts how the atoms share the space.", "Our own script averages the atoms' charges, and gives any maximum of the density on a bond between two like atoms of a non-metal or metalloid to those atoms.", "Electrons between the atoms, as in an electride, count as an atom's unless the density has a maximum there."], "caution": "The crystal's structure or ground state is in some doubt; see the notes after the results.", "values": {"mean_charges_e": {"Y": 1.57, "In": -1.55, "Ga": -1.57}, "mean_basin_volumes_Å3": {"Y": 18.3, "In": 34.5, "Ga": 30.8}}, "structure": {"cell": {"a": 4.136, "b": 4.383, "c": 11.03}, "sites": [["Y", "1a", 0, 0, 0], ["Y", "1b", 0, 0.5, 0.4866], ["Y", "1c", 0.5, 0, 0.2689], ["Y", "1d", 0.5, 0.5, 0.7771], ["In", "1a", 0, 0, 0.7072], ["Ga", "1b", 0, 0.5, 0.2063], ["Ga", "1c", 0.5, 0, 0.5464], ["Ga", "1d", 0.5, 0.5, 0.0601]], "relaxed_in": "r²SCAN", "starting_structure": "a calculated one from the Alexandria database"}, "ground_state": {"method": "r²SCAN", "program": "our DFT code", "energy_above_hull_meV_per_atom": 18, "magnetic_order": "ferromagnetic"}, "notes_on_the_results": {"notes": ["The remaining notes are on the crystal's structure and ground state.", "DFT often gives a metal weak moments that the real one lacks, so this one's may not be real."]}, "run_times": {"this_property": ["Our DFT code, r²SCAN single point with Bader charges (8 atoms, 432 k-points, spin-polarised): 47 s on 16 vCPUs (AMD EPYC)."]}}